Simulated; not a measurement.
{"formula": "Pt3CuZn2", "space_group": "P4/mmm", "property": "plasma frequency and Fermi velocity", "method": {"name": "r²SCAN", "program": "The DFT code and BoltzTraP2 26.3.1", "known_error": "In our tests on 28 metals, its plasma frequencies missed the measured ones by 13% in the median and were mostly too high, most of all in the magnets Fe and FeSn, at 1.7 and 2.6 times the measured."}, "notes": ["BoltzTraP2 interpolated the bands from 243 irreducible k-points. The sums over the Fermi surface are at 300 K, without spin–orbit coupling. The plasma frequency is Drude's, unscreened. All electrons are taken to have one mean free path λ, which isn't calculated. Correlations that make electrons heavier are left out."], "structure": {"cell": {"a": 2.837, "c": 10.365}, "sites": [["Pt", "1a", 0, 0, 0], ["Pt", "2g", 0, 0, 0.3352], ["Cu", "1d", 0.5, 0.5, 0.5], ["Zn", "2h", 0.5, 0.5, 0.1699]], "relaxed_in": "r²SCAN", "starting_structure": "a calculated one from the Alexandria database"}, "values": {"plasma_frequency_eV": 7.16, "rms_fermi_velocity_1e5_m_per_s": 9.81, "resistivity_times_mean_free_path_1e-16_ohm_m2": 9.71, "lowest_plasma_frequency_eV": 7.02, "highest_plasma_frequency_eV": 7.43, "resistivity_times_mean_free_path_along_best_axis_1e-16_ohm_m2": 9.57, "resistivity_times_mean_free_path_along_worst_axis_1e-16_ohm_m2": 9.99}, "ground_state": {"method": "r²SCAN", "program": "dft", "energy_above_hull_meV_per_atom": 7, "magnetic_order": "none"}, "notes_on_the_results": {"notes": ["The plasma frequency is 7.02 eV in the ab plane and 7.43 along c, with a root mean square of 7.16. On their own k-mesh, these sums have 0.28 states per eV and atom at the Fermi level.", "The resistivity times λ is 9.57 × 10⁻¹⁶ Ω m² in the ab plane and 9.99 along c, with a harmonic mean of 9.71."]}, "run_times": {"this_property": ["r²SCAN single point with band energies, 3 runs (6 atoms, 512 k-points): from 13 s (bands at 98 k-points) to 21 s (bands at 320 k-points) on 4 vCPUs (AMD EPYC), summing to 54 s.", "BoltzTraP2, band interpolation and Boltzmann transport, 2 runs (6 atoms, 8 bands): 17 s (243 irreducible k-points) and 18 s (98 irreducible k-points) on 4 vCPUs (AMD EPYC).", "Together these used 5.9 vCPU-minutes."]}}